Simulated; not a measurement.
{"formula": "Dy3Rh4Ge13", "space_group": "Pm-3n", "property": "relaxed structure and formation energy", "method": {"name": "r²SCAN", "program": "our DFT code", "known_error": "On compounds of trivalent lanthanides with 4f in the core in our tests, it missed measured volumes by 1.5% and five formation enthalpies by 0.1 eV per atom on average. Its competing phases and elements may have used any of our builds. Put on one zero, their energies agreed within 0.13 meV per atom in nine of ten, but about one magnetic run in fifty ended in another state."}, "notes": ["A learned potential took the relaxation's first steps, and DFT finished it. No distortion of lower symmetry was looked for, except any that an order of spins or orbitals brings, so the crystal may be unstable against one.", "The hull is built from a list of measured and predicted phases of these elements, in the same method. Most of those were relaxed by a learned potential and then loosely by DFT, which in a few left the potential's cell as it was.", "The states at the Fermi level are averaged over about 0.1 eV.", "A label such as Ge1 counts that element's sites, in the structure's order.", "The formation energy is relative to hcp Dy (taken without spin, though weak 5d moments would lower that metal by about 20 meV per atom in r²SCAN with 4f frozen), fcc Rh and diamond Ge.", "Our list of phases has no other structure of this formula, so none was compared.", "Dy is calculated as trivalent, with its 4f electrons held in the core, so their moment and levels are left out. Its PAW file is pslibrary's, regenerated with an added f projector that was set by agreement with VASP.", "Holding 4f in the core leaves false steps in formation energy from one lanthanide to the next. The energy above the hull mostly cancels these steps. A frozen 4f shell overstates the lanthanides' contraction."], "structure": {"cell": {"a": 8.952}, "sites": [["Dy", "6c", 0.25, 0, 0.5], ["Rh", "8e", 0.25, 0.25, 0.25], ["Ge", "2a", 0, 0, 0], ["Ge", "24k", 0, 0.1465, 0.3087]], "relaxed_in": "r²SCAN", "before_relaxation": {"source": "a calculated one from the Materials Project", "space_group": "Pm-3n", "cell": {"a": 9.028}, "sites": [["Dy", "6c", 0.25, 0, 0.5], ["Rh", "8e", 0.25, 0.25, 0.25], ["Ge", "2a", 0, 0, 0], ["Ge", "24k", 0, 0.1481, 0.3101]]}}, "values": {"formation_energy_eV_per_atom": -0.529, "energy_above_hull_meV_per_atom": 73, "band_gap_eV": 0.0, "states_at_fermi_level_per_eV_per_atom": 0.27, "unenhanced_sommerfeld_coefficient_mJ_per_K2_per_mol_of_atoms": 0.64, "density_g_per_cm3": 8.53, "volume_Å3_per_atom": 17.94, "magnetic_order_without_4f_moments": "none", "dimensions_of_bonding": 3, "is_polar": false, "nearest_neighbours_Å": {"Rh–Ge": 2.48, "Ge–Ge": 2.62, "Dy–Ge": 3.11}, "neighbours": {"Dy": "12 Ge (8 at 3.11 and 4 at 3.21 Å) and 4 Rh at 3.17 Å", "Rh": "6 Ge at 2.48 Å and 3 Dy at 3.17 Å", "Ge1": "12 Ge at 3.06 Å [distorted icosahedron]", "Ge2": "2 Rh at 2.48 Å, 4 Ge (1 at 2.62, 2 at 3.05 and 1 at 3.06 Å) and 3 Dy (2 at 3.11 and 1 at 3.21 Å)"}, "lowest_mixture_of_other_formulas": [{"formula": "Dy2Rh3Ge5", "space_group": "Ibam", "share_of_atoms": 0.5, "formation_energy_eV_per_atom": -0.842, "structure_is_from": "the Materials Project"}, {"formula": "Ge", "share_of_atoms": 0.3}, {"formula": "DyRhGe2", "space_group": "Immm", "share_of_atoms": 0.2, "formation_energy_eV_per_atom": -0.902, "structure_is_by_analogy": true}], "energy_above_that_mixture_meV_per_atom": 73}, "notes_on_the_results": {"notes": ["The relaxed crystal is itself among the listed phases, one from the Materials Project, and the Materials Project or the COD lists a sample in its space group.", "No lower state came from starting with parallel spins."]}, "run_times": {"relaxation_and_ground_state": ["The learned potential PET-OMat, first guess at the structure, which DFT may not use (40 atoms): 16 s on 4 vCPUs (AMD EPYC).", "Our DFT code, r²SCAN single point, 3 runs (40 atoms, spin-polarised): from 22 s to 31 s (both of those: 54 k-points, light settings) on 16 vCPUs (Intel Xeon), summing to 77 s.", "Our DFT code, r²SCAN single point (40 atoms, 54 k-points, light settings): 36 s on 4 vCPUs (Intel Xeon).", "Our DFT code, r²SCAN relaxation, 2 runs (40 atoms): 34 s (54 k-points, 5 steps) and 52 s (128 k-points, 4 steps) on 16 vCPUs (Intel Xeon).", "Our DFT code, r²SCAN single point with band energies (40 atoms, 5×5×5 k-mesh, bands at 36 k-points): 45 s on 16 vCPUs (Intel Xeon).", "Together these used 59 vCPU-minutes."]}}